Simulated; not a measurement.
{"formula": "CaMg2Ga2", "space_group": "I4/mmm", "property": "optical response and colour of a metal", "method": {"name": "r²SCAN", "program": "dft", "known_error": "In our tests on 21 metals, its reflectance near 633 nm missed the measured one by 4 percentage points in the median, but by 19 to 28 in copper, TiN and AuAl₂, and in an earlier test by 38 in VN."}, "notes": ["The spectrum is that of independent particles, without local fields or spin–orbit coupling. The free electrons' damping isn't calculated, but taken as 0.1 eV. The transitions between bands are smeared by 0.1 eV, and their lifetimes, which would smooth peaks and dips, are left out.", "A reflectance is a flat surface's at normal incidence, and the colour is that of its mirror reflection in daylight. They and ε are means over polarisations. The film is free-standing and has that mean ε, and the sunlight is AM1.5G. The sphere is far smaller than the wavelength, and a value for a range is a mean over photon energy. The dip is the lowest clear local minimum from 390 to 750 nm, and its place is only rough.", "The lowest plasmon is taken as the first energy at which ε₁ rises through zero with an ε₂ under 2, or under 5 if that zero is sharp. The strongest peak of energy loss can lie far higher. Over 8 eV ε₁ often grazes zero, so the plasmon can be many eV wide, and another zero could have counted. Its energy hasn't been tested against measurement."], "structure": {"cell": {"a": 4.357, "c": 11.86}, "sites": [["Ca", "2a", 0, 0, 0], ["Mg", "4d", 0, 0.5, 0.25], ["Ga", "4e", 0, 0, 0.3969]], "relaxed_in": "r²SCAN", "starting_structure": "a calculated one from the Alexandria database"}, "values": {"unscreened_plasma_energy_of_free_electrons_eV": 5.28, "least_unscreened_plasma_energy_over_polarisations_eV": 5.03, "polarisation_of_plasmon_and_onset": "none, as they are those of the mean ε", "lowest_plasmon_eV": 12.35, "interband_onset_eV": null, "reflectance_percent": {"450 nm": 43, "550 nm": 63, "633 nm": 71, "650 nm": 71}, "permittivity_at_633_nm": {"ε1": -15, "ε2": 18}, "dip_in_reflectance": {"wavelength_nm": 440, "reflectance_percent": 42}, "interband_ε2": {"0.5 eV": 25, "0.75 eV": 15, "1 eV": 12, "1.25 eV": 17, "1.5 eV": 35, "2 eV": 16, "3 eV": 14, "5 eV": 4.7}, "plasmonic_quality_−ε1/ε2_at_633_nm": 0.81, "colour_CIELAB": {"L*": 83, "a*": 2, "b*": 18, "C*": 18}, "sunlight_absorbed_by_an_opaque_piece_percent": 38, "daylight_through_a_10_nm_film_percent": 32, "width_of_hyperbolic_range_eV": 0.0, "absorption_of_a_small_sphere_in_water_um2_per_um3": {"400 to 700 nm": 20, "700 to 1350 nm": 5.4}, "mean_interband_ε2_from_800_to_2500_nm": 19}, "ground_state": {"method": "r²SCAN", "program": "dft", "energy_above_hull_meV_per_atom": 0, "magnetic_order": "none"}, "notes_on_the_results": {"notes": ["The free electrons' plasma energy is 5.28 eV (5.4 across c and 5.0 along c). The mean ε₁ first rises through zero at 1.09 eV, but with an ε₂ of 18 that is too damped to count as a plasmon. The lowest zero that is sharp, or has little loss, is the plasmon at 12.35 eV.", "Up to 8 eV, the mean ε₂ of the transitions between bands has local peaks of 43 at 1.6 eV and 14 at 3.1 eV. It is already over 1 at 0.3 eV, the lowest energy that is looked at, so no onset is given. A clear window, in which it stays under 1 just above the plasmon, is looked for only where the plasmon lies under 5 eV.", "At 633 nm, depending on the polarisation, it reflects 68% across c and 75% along c, a contrast of 7 points.", "Between 0.5 and 5 eV, a small sphere of it in water absorbs with its most prominent peak at 2.64 eV, where its cross-section for each volume is 30 μm² per μm³ and ε is −1.6 + 7.5i for the polarisation that absorbs most. By 5 eV that cross-section has risen further, to 108. The sphere's plasmon needs ε₁ near −3.5 and a small ε₂.", "From 2.74 eV to 3.10 eV, ε₁ is negative for one polarisation and positive for another, and that is the widest of several such stretches. But to count as hyperbolic it has to be larger in size than ε₂ in both, and no such range is 0.05 eV wide. Within that stretch it comes nearest at 2.94 eV, where ε is 3.0 + 11i across c and −4.8 + 17i along c."]}, "run_times": {"this_property": ["r²SCAN single point with independent-particle optics (5 atoms, 512 k-points, 67 bands, k·p interpolation between the k-points): 47 s on 4 vCPUs (AMD EPYC)."]}}